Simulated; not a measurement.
{"formula": "Cd(VO)2(PO4)2", "space_group": "Fdd2", "property": "spontaneous polarisation and its reversal", "method": {"name": "r²SCAN+U (U = 1 eV on V), by the Berry phase along a path from a relaxed non-polar structure, at 0 K", "program": "The DFT code, with our own scripts for that structure, the path, the branch and the barrier", "known_error": "In our tests on 22 ferroelectric phases, the polarisation at 0 K was typically 28% from the one measured at finite temperature and usually too high, by half or more in all five with barriers under 5 meV per atom. At worst it was 6.6 times the measured one in SrBi₂Ta₂O₉ and 3.5 times in Sn₂P₂S₆, or 1.9 and 2.3 times other published values, which we took up only after seeing those misses. No measurement tests the barrier or the field."}, "notes": ["The polarisation is the change from the reference, a non-polar structure halfway to the reversed crystal, on the one branch that the Berry phase follows over 5 points of a path from there to the crystal, which are interpolated and not relaxed. It is the charge that this route carries, and one that moves other atoms, or turns whole molecules, can give another size or the opposite sign.", "The reference is the top of the path. Another route could be easier.", "References were sought only in the crystal's primitive cell. An antipolar order that needs a larger cell wasn't tried, and could lie far lower, even below the crystal.", "The remaining notes are on the crystal's structure and ground state.", "r²SCAN+U can choose the wrong magnetic order, or give one to a crystal that really has none.", "A U can give moments to a compound with one d electron that really has none, as it does the metal SrVO₃, and VO₂, whose ions really pair."], "caution": "Some of these results are doubtful; see the notes after them.", "values": {"spontaneous_polarisation_μC_per_cm2": 18.3, "switching_barrier_upper_bound_meV_per_atom": 12.8, "polar_well_depth_upper_bound_meV_per_atom": null, "ideal_switching_field_upper_bound_MV_per_cm": null, "its_components_along_the_axes_μC_per_cm2": {"c": -18.3}, "quanta_between_branches_μC_per_cm2": {"c": 35.0}, "shifts_along_the_polarisation_Å": {"Cd": -0.04, "V": 0.09, "P": 0.0, "O1": 0.02, "O2": -0.02, "O3": -0.02, "O4": 0.03, "O5": -0.02}, "reference_band_gap_eV": 1.01, "reference_energy_above_the_crystal_meV_per_atom": null, "reference_structure": {"space_group": "Fddd", "origin_choice": 2, "cell": {"a": 7.205, "b": 11.244, "c": 16.064}, "sites": [["Cd", "8a", 0.125, 0.125, 0.125], ["V", "16d", 0.5, 0.5, 0.5], ["P", "16g", 0.125, 0.125, 0.3331], ["O", "16g", 0.125, 0.125, 0.539], ["O", "32h", 0.0452, 0.3645, 0.5268], ["O", "32h", 0.1071, 0.0145, 0.8597]]}}, "structure": {"cell": {"a": 11.474, "b": 15.952, "c": 7.174}, "sites": [["Cd", "8a", 0, 0, 0], ["V", "16b", 0.1114, 0.1186, 0.6067], ["P", "16b", 0.0003, 0.2082, 0.9947], ["O", "16b", -0.0005, 0.0824, 0.492], ["O", "16b", 0.012, 0.1496, 0.8272], ["O", "16b", 0.0139, 0.3472, 0.6673], ["O", "16b", 0.1065, 0.2331, 0.4731], ["O", "16b", 0.1098, 0.2646, 0.015]], "relaxed_in": "r²SCAN+U (U = 1 eV on V)", "starting_structure": "a measured one from the Crystallography Open Database"}, "ground_state": {"method": "r²SCAN+U", "program": "dft", "energy_above_hull_meV_per_atom": 0, "magnetic_order": "ferromagnetic", "kind_of_order_is_decided_in_this_method": false}, "notes_on_the_results": {"notes": ["Relaxed with its symmetry held, the reference came out 12.8 meV per atom above the crystal. It is given with its own axes, origin and order of sites.", "The shifts of the crystal's sites run from the reference to the crystal, and are measured from the mean of the O atoms. The largest shift in any direction is 0.21 Å, of V.", "The ideal field, which is too unsure to be given as a value, came out as 16.5 MV/cm, from the path's steepest slope of the energy against the polarisation, with the whole crystal turning over at once. Real crystals switch at far lower fields, by moving the walls between domains, if they don't break down first.", "The path has a gap at every point that was calculated.", "With a U this crystal's electrons have several states, which weren't searched again in the reference. That could therefore lie lower, so its energy, the well's depth and the field aren't given as values. Where a reference slides back into the crystal, it is relaxed again from a symmetric filling of the orbitals, which can leave it tens of meV per atom too high.", "The remaining notes are on the crystal's structure and ground state.", "The magnetic order is undecided, since the lowest states are too close to rank with confidence.", "The gap depends on the order: in r²SCAN+U and on the same k-points, another state, with opposed spins and no net moment, has a gap that is 0.06 eV wider."]}, "run_times": {"this_property": ["r²SCAN+U relaxation (30 atoms, 32 k-points, spin-polarised, 7 steps): 42 s on 16 vCPUs (Intel Xeon).", "r²SCAN+U single point (30 atoms, 135 k-points, spin-polarised): 29 s on 16 vCPUs (Intel Xeon).", "r²SCAN+U single point with band energies, 3 runs (30 atoms, 135 k-points, spin-polarised): from 52 s (bands at 6 k-points) to 77 s (bands at 65 k-points) on 16 vCPUs (Intel Xeon), summing to 3.2 min.", "r²SCAN+U single point with Berry-phase polarisation, 5 runs (30 atoms, 4×4×4 k-mesh, spin-polarised): 24 to 45 s each on 16 vCPUs (Intel Xeon), summing to 2.9 min.", "Together these used 1.9 vCPU-hours."]}}